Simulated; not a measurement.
{"formula": "RhSnSbO6", "space_group": "P4_2nm", "property": "relaxed structure and formation energy", "method": {"name": "r²SCAN", "program": "dft", "known_error": "On oxides and halides in our tests, it missed measured formation enthalpies by 0.07 eV per atom and volumes by 1% on average. Its competing phases and elements may have used one too. Put on one zero, their energies agreed within 0.13 meV per atom in nine of ten, but about one magnetic run in fifty ended in another state."}, "notes": ["A learned potential took the relaxation's first steps, and DFT finished it. No distortion of lower symmetry was looked for, except any that an order of spins or orbitals brings, so the crystal may be unstable against one.", "The values with spin–orbit coupling rest on a further run, with no atom moved. All the others leave it out.", "The hull is built from a list of measured and predicted phases of these elements, in the same method. Most of those were relaxed by a learned potential and then loosely by DFT, which in a few left the potential's cell as it was.", "In our tests the cohesive energies of 22 transition metals missed by 0.4 eV per atom on average, and a compound carries its elements' errors in proportion.", "A label such as O1 counts that element's sites, in the structure's order.", "Our list of phases has no other structure of this formula, so none was compared.", "In our tests on compounds of Rh, Ir, Pd, Pt or Au with oxygen or a halogen, the gap in r²SCAN was typically 30 to 50% narrower than HSE06's, which may itself be too wide."], "values": {"formation_energy_eV_per_atom": -1.49, "energy_above_hull_meV_per_atom": 2, "cohesive_energy_eV_per_atom": 4.63, "band_gap_eV": 1.3, "gap_is_direct": false, "least_direct_gap_eV": 1.33, "density_g_per_cm3": 7.07, "volume_Å3_per_atom": 11.47, "magnetic_order": "none", "formation_energy_with_spin_orbit_eV_per_atom": -1.485, "band_gap_with_spin_orbit_eV": 1.31, "least_direct_gap_with_spin_orbit_eV": 1.34, "dimensions_of_bonding": 3, "is_polar": true, "nearest_neighbours_Å": {"Sb–O": 1.99, "Rh–O": 2.03, "Sn–O": 2.05}, "neighbours": {"Rh": "6 O (2 at 2.03 and 4 at 2.04 Å) [RhO₆ octahedron, angles 76 to 102°]", "Sn": "6 O (4 at 2.05 and 2 at 2.06 Å) [SnO₆ octahedron, angles 77 to 102°]", "Sb": "6 O (4 at 1.99 and 2 at 2.00 Å) [SbO₆ octahedron, angles 78 to 101°]", "O1": "1 Sb at 1.99 Å, 1 Rh at 2.04 Å and 1 Sn at 2.05 Å", "O2": "1 Sb at 1.99 Å, 1 Rh at 2.03 Å and 1 Sn at 2.06 Å", "O3": "1 Sb at 2.00 Å, 1 Rh at 2.04 Å and 1 Sn at 2.05 Å"}, "shortest_distances_of_other_pairs_Å": {"Sn–Sb": 3.14, "Rh–Sn": 3.15, "Rh–Sb": 3.16}, "lowest_mixture_of_other_formulas": [{"formula": "RhSbO4", "space_group": "I4_1md", "share_of_atoms": 0.667, "formation_energy_eV_per_atom": -1.304, "structure_is_from": "the Materials Project"}, {"formula": "SnO2", "space_group": "P4_2/mnm", "share_of_atoms": 0.333, "formation_energy_eV_per_atom": -1.869, "structure_is_from": "the Materials Project"}], "energy_above_that_mixture_meV_per_atom": 2}, "structure": {"cell": {"a": 4.673, "c": 9.451}, "sites": [["Rh", "2a", 0, 0, 0], ["Sn", "2a", 0, 0, 0.3331], ["Sb", "2a", 0, 0, 0.6657], ["O", "4c", 0.1891, 0.1891, 0.8299], ["O", "4c", 0.193, 0.193, 0.5037], ["O", "4c", 0.1972, 0.1972, 0.1659]], "relaxed_in": "r²SCAN", "before_relaxation": {"source": "a calculated one from the Alexandria database", "space_group": "P4_2nm", "cell": {"a": 4.736, "c": 9.583}, "sites": [["Rh", "2a", 0, 0, 0], ["Sn", "2a", 0, 0, 0.3332], ["Sb", "2a", 0, 0, 0.6657], ["O", "4c", 0.1882, 0.1882, 0.8307], ["O", "4c", 0.1931, 0.1931, 0.5036], ["O", "4c", 0.1961, 0.1961, 0.1654]]}}, "notes_on_the_results": {"notes": ["Through its 6 O, Rh shares edges with 1 Sn and 1 Sb, and corners with 4 Sn and 4 Sb. Through its 6 O, Sn shares edges with 1 Rh and 1 Sb, and corners with 4 Rh and 4 Sb. Through its 6 O, Sb shares edges with 1 Rh and 1 Sn, and corners with 4 Rh and 4 Sn.", "The formation energy is relative to fcc Rh, grey Sn, rhombohedral Sb and O₂ molecules.", "No moments survive from a start with parallel spins.", "The band gap is indirect, from A to Γ. The least direct gap lies at A."]}, "run_times": {"relaxation_and_ground_state": ["The learned potential PET-MAD, first guess at the structure, which DFT may not use (18 atoms): 13 s on 4 vCPUs (Intel Xeon).", "r²SCAN single point, 3 runs (18 atoms): from 13 s (36 k-points) to 34 s (192 k-points) on 4 vCPUs (AMD EPYC), summing to 80 s.", "r²SCAN relaxation (18 atoms, 75 k-points, 5 steps): 16 s on 4 vCPUs (AMD EPYC).", "r²SCAN single point with band energies (18 atoms, 75 k-points, bands at 59 k-points): 14 s on 16 vCPUs (AMD EPYC).", "r²SCAN single point with band energies (18 atoms, 75 k-points, bands at 6 k-points): 13 s on 4 vCPUs (AMD EPYC).", "r²SCAN+SOC single point with band energies (18 atoms, 36 k-points, bands at 9 k-points): 16 s on 16 vCPUs (AMD EPYC).", "Together these used 16 vCPU-minutes."]}}